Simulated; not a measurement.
{"material": "amorphous Sb₃₄Te₆₆", "family": "infrared chalcogenide glasses", "design": {"base": "Te", "second": "Sb", "second_percent": 34, "third": null, "third_percent": 0, "fourth": null, "fourth_percent": 0}, "nominal_atomic_percent": {"Sb": 34.0, "Te": 66.0}, "method": "One cell of this glass, which learned potentials quenched from the melt and DFT then relaxed. One cell's values scatter about the glass's. The melts were cooled under a load, which was chosen to bring six trial glasses near their measured densities. So fast a quench leaves more disorder than a real glass has, and the composition may really crystallise or unmix. VASP then calculated the cells in r²SCAN+rVV10 at one k-point, without spin. A cell counts as relaxed if no force is over 0.15 eV/Å. A learned potential proposes how the ions follow a strain or a field, and directions in which it slides are pinned. That can leave one cell's modulus a fifth too high. The moduli are Voigt's averages, an upper bound. Neighbours are counted within 0.4 Å of the sum of their covalent radii but not across four-membered rings, and their means are over the atoms. The mean bond length averages each kind of bond's median. The formation energy is from the elements' crystals and molecules, whose runs had their own cutoff and k-meshes, with no correction. The electrons' responses are plain r²SCAN's. The spectrum is of independent electrons on a finer mesh, with the empty bands raised by HSE06's shift. Tauc's line is fitted where α is 100,000 to 400,000 per cm. The index is at 1550 nm, from that spectrum alone. The index leaves out the defects' absorption, below the Tauc gap or under 0.25 eV in r²SCAN. A nearly gapless cell's index can be a fifth from the others'.", "check_against_measurements": {"summary": "Against measurements on chalcogenide films and glasses, this method's mean error, and its root-mean-square error in a change, were: density 3% low and 4% (32 cases, and 1 with no value); Young's modulus 14% low and 20% (32 cases); index 7% high and 11% (18 cases); dielectric constant κ 4% high and 24% (8 cases, and 2 with no value); Tauc gap 22% low and 29% (27 cases). Over amorphous materials of all sorts, they were 1% high and 2% for 50 bond lengths, and 1% high and 13% for 53 coordination numbers. Between like materials the Tauc gap did no better than predicting no change. There were too few cases to judge dielectric constant κ. No formation energy or thermal conductivity was compared.", "properties": {"density": {"bar": "met", "least_change_taken_as_resolved": "10%"}, "Young's modulus": {"bar": "missed, with an error in a change of 20%, against a bar of 13% and 44% for predicting no change", "least_change_taken_as_resolved": "22%"}, "refractive index": {"bar": "missed, with an error in a change of 11%, against a bar of 3.5% and 22% for predicting no change", "least_change_taken_as_resolved": "13%"}, "mean bond length": {"bar": "missed, with an error in a change of 2.7% among films, against a bar of 2% and 22% for predicting no change", "least_change_taken_as_resolved": "4%"}, "mean coordination number": {"bar": "missed, with an error in a change of 13% (15% among films), against a bar of 10% and 69% for predicting no change", "least_change_taken_as_resolved": "17%"}}, "failed": {"Tauc gap, between like materials": "an error in a change of 29%, against a bar of 9% and 24% for predicting no change"}}, "atoms_in_the_cell": {"Sb": 34, "Te": 66}, "density_g_per_cm3": 6.05, "youngs_modulus_gpa": 26.925, "mean_coordination": 2.6, "mean_bond_length_angstrom": 2.918, "formation_energy_ev_per_atom": 0.004, "bulk_modulus_gpa": 20.239, "shear_modulus_gpa": 10.532, "failures": [], "structure_from_the_learned_potential": {"cubic_cell_side_angstrom": 14.961, "positions_angstrom": {"Sb": [[1.092, 5.473, 13.083], [7.338, 6.498, 5.231], [10.253, 5.296, 11.892], [9.194, 11.397, 10.899], [11.799, 10.404, 7.587], [6.749, 13.072, 10.985], [4.622, 6.944, 2.269], [2.5, 8.554, 5.392], [0.806, 5.043, 4.371], [1.652, 1.966, 9.319], [11.718, 6.452, 4.549], [12.464, 9.6, 14.294], [6.957, 2.177, 4.397], [8.813, 6.049, 1.153], [9.789, 14.594, 1.349], [10.067, 6.892, 9.159], [1.23, 10.139, 8.933], [12.822, 5.699, 0.444], [1.545, 10.094, 13.85], [14.756, 13.764, 6.399], [6.766, 9.8, 14.588], [6.439, 13.612, 6.342], [2.811, 3.208, 0.852], [5.667, 10.875, 3.47], [13.388, 2.672, 12.039], [14.224, 13.57, 14.616], [9.425, 0.932, 12.125], [6.301, 2.438, 9.69], [3.326, 12.236, 12.866], [5.585, 1.386, 13.537], [5.684, 5.76, 13.326], [3.472, 8.269, 9.505], [11.713, 14.418, 9.135], [10.066, 10.295, 3.812]], "Te": [[2.382, 2.467, 3.768], [13.721, 12.393, 8.828], [5.427, 1.315, 6.775], [2.373, 12.5, 10.249], [9.726, 8.622, 6.177], [5.885, 6.14, 9.87], [14.018, 8.199, 7.433], [14.598, 8.316, 0.684], [13.227, 4.178, 3.515], [7.707, 8.111, 10.541], [0.102, 3.268, 14.784], [7.216, 10.292, 7.416], [11.153, 7.729, 1.612], [8.026, 1.867, 1.336], [12.136, 5.504, 7.322], [9.266, 11.243, 13.981], [1.978, 6.256, 8.131], [14.252, 0.334, 10.711], [8.438, 7.367, 13.362], [5.492, 10.482, 12.02], [1.009, 0.019, 3.63], [13.938, 0.669, 1.819], [11.09, 13.31, 11.729], [1.85, 5.965, 1.871], [3.323, 0.267, 0.293], [1.428, 0.032, 13.181], [9.441, 4.716, 3.801], [14.227, 11.206, 12.547], [5.993, 4.586, 0.983], [3.014, 9.525, 2.828], [5.271, 11.932, 0.884], [12.687, 6.676, 12.684], [5.344, 8.336, 6.575], [1.375, 8.229, 11.446], [11.165, 2.899, 10.318], [2.069, 11.163, 6.326], [5.19, 12.098, 8.476], [4.826, 5.228, 4.758], [3.428, 3.928, 12.719], [9.673, 12.408, 8.019], [9.111, 0.623, 5.433], [11.662, 0.787, 14.496], [10.242, 3.441, 6.746], [4.129, 7.938, 14.44], [7.363, 8.347, 2.725], [4.281, 13.315, 4.495], [5.949, 0.183, 2.658], [2.221, 14.802, 7.344], [10.422, 3.97, 14.766], [14.124, 11.63, 3.146], [11.92, 12.117, 5.066], [7.559, 3.362, 12.166], [11.77, 8.961, 10.18], [1.302, 12.167, 1.09], [8.247, 12.392, 3.727], [3.585, 3.965, 8.067], [14.525, 8.023, 4.677], [7.934, 4.699, 7.899], [14.849, 3.072, 7.367], [0.055, 4.493, 10.596], [13.086, 1.133, 6.554], [12.07, 11.8, 1.24], [4.45, 0.573, 11.038], [8.256, 0.373, 9.464], [7.458, 14.141, 13.688], [11.251, 0.728, 3.541]]}}, "structure_relaxed_by_dft": {"cubic_cell_side_angstrom": 15.107, "positions_angstrom": {"Sb": [[1.259, 5.34, 13.191], [7.257, 6.667, 5.167], [10.455, 5.412, 12.121], [9.552, 11.326, 10.722], [11.913, 10.566, 7.477], [6.825, 13.141, 11.005], [4.545, 7.137, 2.048], [2.657, 8.619, 5.181], [0.672, 5.253, 4.584], [1.493, 1.833, 9.452], [11.777, 6.372, 4.879], [12.474, 9.74, 14.486], [6.802, 2.551, 4.871], [9.089, 6.231, 1.29], [9.679, 14.753, 1.281], [10.197, 6.883, 9.305], [1.161, 10.189, 8.642], [13.114, 5.928, 0.495], [1.311, 10.055, 13.276], [14.952, 13.79, 6.335], [7.005, 10.172, 14.676], [6.412, 14.029, 6.577], [2.878, 3.375, 1.073], [5.793, 11.148, 3.662], [13.48, 2.481, 12.21], [14.419, 13.758, 14.67], [9.638, 0.858, 12.159], [6.649, 2.595, 9.661], [3.54, 13.202, 13.177], [6.105, 1.426, 13.956], [5.661, 5.762, 13.324], [3.138, 8.269, 9.597], [11.955, 14.814, 9.175], [9.998, 10.323, 3.87]], "Te": [[2.224, 2.53, 3.863], [13.785, 12.488, 8.741], [5.137, 1.47, 6.923], [2.106, 12.044, 11.085], [9.676, 8.68, 6.274], [5.961, 6.124, 9.74], [14.275, 8.28, 7.654], [14.841, 8.553, 0.431], [13.311, 4.243, 3.668], [7.619, 8.254, 10.569], [0.188, 3.319, 15.003], [7.195, 10.362, 7.405], [11.442, 7.857, 1.896], [8.018, 2.009, 1.158], [12.204, 5.465, 7.663], [9.498, 11.325, 14.056], [1.968, 6.231, 8.016], [14.441, 0.178, 10.77], [8.634, 7.448, 13.12], [5.476, 10.848, 12.328], [0.989, 0.033, 3.556], [14.006, 0.644, 1.77], [11.258, 13.431, 11.715], [1.727, 6.147, 2.098], [3.59, 0.499, 0.622], [1.722, 0.413, 13.584], [9.398, 4.82, 3.798], [13.979, 11.27, 12.53], [6.043, 4.802, 0.872], [3.174, 9.799, 2.702], [5.68, 12.204, 1.042], [12.802, 6.927, 12.913], [5.176, 8.393, 6.738], [0.781, 8.041, 11.212], [11.374, 2.621, 10.332], [2.086, 11.193, 6.133], [5.237, 12.234, 8.525], [5.008, 4.924, 4.548], [3.584, 3.744, 12.897], [9.698, 12.414, 8.017], [9.313, 0.559, 5.659], [11.601, 0.72, 14.571], [10.315, 2.967, 6.83], [3.996, 7.898, 14.428], [7.331, 8.464, 2.909], [4.39, 13.669, 4.562], [6.073, 0.524, 2.92], [2.102, 14.58, 7.774], [10.663, 4.211, 15.004], [14.464, 11.687, 2.991], [12.163, 12.029, 4.894], [7.781, 3.35, 12.274], [11.648, 9.233, 10.268], [1.357, 12.224, 0.748], [8.404, 12.574, 4.035], [3.623, 4.08, 8.67], [14.531, 8.064, 4.863], [8.101, 4.505, 8.044], [15.094, 2.982, 7.323], [15.105, 4.346, 10.829], [13.295, 1.049, 6.618], [12.385, 12.124, 1.193], [4.726, 0.021, 11.376], [8.33, 0.329, 9.349], [7.709, 14.164, 13.759], [11.201, 0.676, 3.515]]}}, "run_times": ["melt and quench on a learned NEP in LAMMPS, and an anneal on PET-MAD-S 1.6, 6 runs (100 atoms): 975 to 1,348 s each on 4 vCPUs (AMD EPYC).", "r²SCAN+rVV10 relaxation in VASP, 6 runs (100 atoms): 691 to 2,427 s each on 16 vCPUs (AMD EPYC, Intel Xeon).", "r²SCAN response to a field in VASP, with no result, 3 runs: 6,711 to 9,526 s each on 16 vCPUs (AMD EPYC, Intel Xeon).", "r²SCAN+rVV10 elastic constants in VASP, 6 runs (100 atoms): 945 to 2,268 s each on 16 vCPUs (AMD EPYC, Intel Xeon).", "HSE06 levels in VASP, 4 runs (100 atoms): 218 to 296 s each on 16 vCPUs (AMD EPYC).", "r²SCAN optical spectrum in VASP, 4 runs (100 atoms): 473 to 1,050 s each on 16 vCPUs (AMD EPYC, Intel Xeon).", "r²SCAN response to a field in VASP (100 atoms): 4,289 s on 16 vCPUs (Intel Xeon)."]}